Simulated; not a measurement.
{"formula": "BP", "space_group": "F-43m", "property": "the optical frequencies, with the atoms that move in each", "method": {"name": "lattice dynamics at Γ, starting from the crystal as relaxed in HSEsol", "program": "our DFT code", "run_in": "HSEsol", "as_run": ["Our DFT code calculated the vibrations at Γ by perturbation theory in HSEsol, for the relaxed crystal."], "in_general": "The harmonic frequencies at the zone centre of the primitive cell are calculated in the ground state's own method and magnetic order, for a metal or an insulator. They leave out the longitudinal shift, anharmonicity and the rest of the zone, so they can't show that a crystal is stable. Against 15 or more crystals' measurements, r²SCAN's and HSE06's highest frequency was typically 2 or 3% off, more if soft. Our DFT code gives the force constants, or VASP the forces on displaced atoms, from which our own scripts take them. The scripts impose the crystal's symmetry and the acoustic sum rule, and find the modes."}, "notes": ["Our DFT code calculated the vibrations at Γ by perturbation theory in HSEsol, for the relaxed crystal."], "values": {"lowest_optical_vibration_at_Γ_in_cm⁻¹": 850, "highest_vibration_at_Γ_without_the_longitudinal_shift_in_cm⁻¹": 850}, "structure": {"cell": {"a": 4.507}, "sites": [["B", "4a", 0, 0, 0], ["P", "4c", 0.25, 0.25, 0.25]], "relaxed_in": "HSEsol", "starting_structure": "a measured one from the Crystallography Open Database"}, "notes_on_the_results": {"notes": ["Optical vibrations at Γ in cm⁻¹: 850 (×3). Its kinetic energy is 74% B and 26% P. In a polar crystal these are the transverse frequencies.", "Each element's frequency in cm⁻¹, if one of its atoms moved in every primitive cell, all in step, with the other atoms held, as a root mean square over sites and directions: B 732 and P 432. That leaves out the forces between an atom and its own copies, the nearest 3.2 Å away, so an atom that moved alone could be far faster. The root mean square of all the frequencies at Γ, with the three acoustic ones as zero, is 601 cm⁻¹."]}, "run_times": {"this_calculation": ["Our DFT code, HSEsol DFPT Γ-point phonons with their ground state (2 atoms, 7×7×7 k-mesh): 23 s on 16 vCPUs (Intel Xeon)."]}}